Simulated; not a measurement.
{"formula": "Cs2RbTiF6", "space_group": "P-1", "property": "Bader charges", "method": {"name": "r²SCAN+U (U = 1.4 eV on Ti), with Bader's analysis of the density", "program": "our DFT code", "known_error": "In our tests on over 100 crystals, our DFT code's and VASP's mean charges of an element differed by 0.01 e in the median, and by about 0.3 e at most, in perchlorates, where our DFT code's match a calculation with all the electrons."}, "notes": ["A Bader charge is not an oxidation state: in a salt it's usually smaller, and in an alloy it also counts how the atoms share the space.", "Our own script averages the atoms' charges, and gives any maximum of the density on a bond between two like atoms of a non-metal or metalloid to those atoms.", "The remaining notes are on the crystal's structure and ground state.", "In our tests on five chlorides and bromides, the gap in r²SCAN with a U was up to 1.5 eV too narrow. We have tested no fluoride, whose gap may be several eV too narrow.", "r²SCAN+U can choose the wrong magnetic order, or give one to a crystal that really has none.", "A U can give moments to a compound with one d electron that really has none, as it does the metal SrVO₃, and VO₂, whose ions really pair.", "With a U, an order of the d orbitals can distort a crystal far more than it really does."], "caution": "The crystal's structure or ground state is in some doubt; see the notes after the results.", "structure": {"cell": {"a": 6.514, "b": 6.561, "c": 6.57, "alpha": 91.19, "beta": 119.48, "gamma": 119.02}, "sites": [["Cs", "2i", 0.499, 0.7471, 0.2503], ["Rb", "1a", 0, 0, 0], ["Ti", "1g", 0, 0.5, 0.5], ["F", "2i", 0.0083, 0.2976, 0.7261], ["F", "2i", 0.0503, 0.7414, 0.7269], ["F", "2i", 0.428, 0.6923, 0.6877]], "relaxed_in": "r²SCAN+U (U = 1.4 eV on Ti)", "starting_structure": "a calculated one from the Open Quantum Materials Database"}, "values": {"mean_charges_e": {"Cs": 0.92, "Rb": 0.9, "Ti": 2.19, "F": -0.82}, "mean_basin_volumes_Å3": {"Cs": 35.8, "Rb": 23.7, "Ti": 8.0, "F": 16.3}}, "ground_state": {"method": "r²SCAN+U", "program": "our DFT code", "energy_above_hull_meV_per_atom": 0, "magnetic_order": "ferromagnetic", "kind_of_order_is_decided_in_this_method": false}, "notes_on_the_results": {"notes": ["The remaining notes are on the crystal's structure and ground state.", "The crystal's relaxation began in space group I4/m with 10 atoms in the primitive cell, and didn't keep that symmetry.", "The magnetic order is undecided, since the lowest states are too close to rank with confidence."]}, "run_times": {"this_property": ["Our DFT code, r²SCAN+U single point with Bader charges (10 atoms, 6×6×6 k-mesh, spin-polarised): 28 s on 16 vCPUs (AMD EPYC)."]}}